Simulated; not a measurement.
{"formula": "EuDyAgS3", "space_group": "C2/m", "property": "magnetic ground state among collinear orders", "method": {"name": "r²SCAN", "program": "our DFT code", "known_error": "On compounds whose moments are Eu's in our tests, it told rightly whether a magnet has a net moment or is an antiferromagnet in 40 of 65, gave a net moment to 25 of the 51 antiferromagnets, and gave moments to all 6 that have no magnetic order. Its competing phases and elements may have used any of our builds. Put on one zero, their energies agreed within 0.13 meV per atom in nine of ten, but about one magnetic run in fifty ended in another state."}, "notes": ["The moments are spins alone, and a site's is that within a sphere whose radius is about 0.4 of its atom's shortest bond.", "A label such as S1 counts that element's sites, in the structure's order.", "Dy is calculated as trivalent, with its 4f electrons held in the core, so their moment and levels are left out. Its PAW file is pslibrary's, regenerated with an added f projector that was set by agreement with VASP.", "r²SCAN can make the volume of a compound of divalent Eu 5% too small.", "r²SCAN can choose the wrong magnetic order in a metal."], "caution": "Some of these results are doubtful; see the notes after them.", "structure": {"cell": {"a": 17.222, "b": 3.922, "c": 8.264, "beta": 103.66}, "sites": [["Ag", "4i", 0.0233, 0, 0.7127], ["Eu", "4i", 0.3668, 0, 0.9283], ["Dy", "4i", 0.3348, 0, 0.4108], ["S", "2a", 0, 0, 0], ["S", "2d", 0, 0.5, 0.5], ["S", "4i", 0.1716, 0, 0.3581], ["S", "4i", 0.1816, 0, 0.827]], "relaxed_in": "r²SCAN", "starting_structure": "a calculated one from the Open Quantum Materials Database"}, "values": {"magnetic_order_without_the_4f_moments_of_Dy": "antiferromagnetic", "kind_of_order_is_decided_in_this_method": false, "net_moment_without_the_4f_moments_of_Dy_μB_per_formula_unit": 0.0, "site_moments_without_the_4f_moments_of_Dy_μB": {"Eu": [6.8, -6.8], "S1": [0.05, -0.05]}, "list_of_orders": [{"order": "the ground state's order (spins opposed in none of the Eu–Eu pairs at 4.46 Å, none at 4.87 Å, none at 5.94 Å and all at 7.53 Å)", "energy_meV_per_magnetic_atom": -1.0}, {"order": "spins opposed in none of the Eu–Eu pairs at 4.46 Å, all at 4.87 Å, none at 5.94 Å and all at 7.53 Å", "energy_meV_per_magnetic_atom": -0.8}, {"order": "spins opposed in none of the Eu–Eu pairs at 4.46 Å, all at 4.87 Å, none at 5.94 Å and none at 7.53 Å", "energy_meV_per_magnetic_atom": -0.4}, {"order": "parallel spins", "energy_meV_per_magnetic_atom": 0}, {"order": "spins opposed in all of the Eu–Eu pairs at 4.46 Å, none at 4.87 Å, all at 5.94 Å and all at 7.53 Å", "energy_meV_per_magnetic_atom": 1.0}]}, "ground_state": {"method": "r²SCAN", "program": "our DFT code", "energy_above_hull_meV_per_atom": 18}, "notes_on_the_results": {"notes": ["By their coarse meshes of k-points, the list's energies can be several meV off.", "The magnetic order is undecided, since the lowest states are too close to rank with confidence. One of them has a net moment of 7.0 μB per formula unit, and the values are for another. Spins are parallel out to 7.38 Å, and opposed in all of the Eu–Eu pairs at 7.53 Å and in none at 7.84 Å. The spins form (001) layers 1.1 to 6.9 Å apart, two up and two down. The pairs that S bridges at over 140° are Eu–S–Eu at 5.94 Å (180°), all parallel.", "This is the lowest state found from ten collinear starts. The list's distances and energies, per Eu, are from rougher runs with fewer k-points, on the structure relaxed from parallel spins. With the full k-points, and relaxed only where that promised a gain, this state lies 0.9 meV per Eu below parallel spins. Relaxing this order promised next to no gain, so its structure is the one to which the parallel start relaxed. The list leaves out further states, from +1.3 up.", "r²SCAN puts europium's filled 4f states too high, which often closes a gap. In that functional the crystal's electrons nearly fill whole bands, so the real one may well be a semiconductor."]}}